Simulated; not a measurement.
{"formula": "NiPO4", "space_group": "Pna2_1", "property": "relaxed structure and formation energy", "method": {"name": "r²SCAN+U (U = 2.4 eV on Ni)", "program": "dft", "known_error": "On oxides and halides with a U in our tests, it missed measured formation enthalpies by 0.03 eV per atom and volumes by 1% on average. Its competing phases and elements may have used any of our builds. Put on one zero, their energies agreed within 0.13 meV per atom in nine of ten, but about one magnetic run in fifty ended in another state."}, "notes": ["A learned potential took the relaxation's first steps, and DFT finished it. No distortion of lower symmetry was looked for, except any that an order of spins or orbitals brings, so the crystal may be unstable against one.", "The hull is built from a list of measured and predicted phases of these elements, in the same method. Most of those were relaxed by a learned potential and then loosely by DFT, which in a few left the potential's cell as it was.", "The energies of the metals with a U, and of O₂, F₂ and Cl₂, each have a shift that is fitted to measured formation enthalpies.", "A label such as O1 counts that element's sites, in the structure's order.", "The formation energy is relative to Ni's fitted energy, black P (measured enthalpies usually start from red P or else from white P, which lies higher) and O₂'s fitted energy.", "Its gap is called direct or indirect in the zone of the magnetic cell, which is twice as large as the crystal's primitive cell and folds its bands.", "In our tests on oxides, the gap in r²SCAN with a U missed measured ones by 0.5 eV on average, and was about as often too wide as too narrow.", "r²SCAN+U can choose the wrong magnetic order, or give one to a crystal that really has none."], "caution": "Some of these results are doubtful; see the notes after them.", "values": {"formation_energy_eV_per_atom": -1.727, "energy_above_hull_meV_per_atom": 197, "band_gap_eV": 1.66, "gap_is_direct": true, "least_direct_gap_eV": 1.66, "density_g_per_cm3": 3.03, "volume_Å3_per_atom": 14.05, "magnetic_order": "antiferromagnetic", "kind_of_order_is_decided_in_this_method": true, "net_moment_μB_per_formula_unit": 0.0, "dimensions_of_bonding": 3, "is_polar": true, "nearest_neighbours_Å": {"P–O": 1.54, "Ni–O": 1.83}, "neighbours": {"Ni": "4 O (1 at 1.83 and 3 at 1.84 Å) [NiO₄ tetrahedron, angles 105 to 115°]", "P": "4 O at 1.54 Å", "O1": "1 P at 1.54 Å and 1 Ni at 1.83 Å (P–O–Ni 134°)", "O2": "1 P at 1.54 Å and 1 Ni at 1.84 Å (P–O–Ni 130°)", "O3": "1 P at 1.54 Å and 1 Ni at 1.84 Å (P–O–Ni 132°)", "O4": "1 P at 1.54 Å and 1 Ni at 1.84 Å (P–O–Ni 127°)"}, "lowest_mixture_of_other_formulas": [{"formula": "Ni2P2O7", "space_group": "P2_1/c", "share_of_atoms": 0.917, "formation_energy_eV_per_atom": -2.1, "structure_is_from": "the Materials Project"}, {"formula": "O2", "share_of_atoms": 0.083}], "energy_above_that_mixture_meV_per_atom": 197}, "structure": {"cell": {"a": 9.987, "b": 4.915, "c": 6.872}, "sites": [["Ni", "4a", 0.1558, 0.1768, 0], ["P", "4a", 0.093, 0.6738, 0.2532], ["O", "4a", 0.0557, 0.2582, 0.7855], ["O", "4a", 0.1112, 0.3661, 0.2219], ["O", "4a", 0.1426, 0.8158, 0.0676], ["O", "4a", 0.17, 0.7624, 0.4368]], "relaxed_in": "r²SCAN+U (U = 2.4 eV on Ni)", "before_relaxation": {"source": "a calculated one from the Alexandria database", "space_group": "Pna2_1", "cell": {"a": 10.174, "b": 5.019, "c": 7.039}, "sites": [["Ni", "4a", 0.1522, 0.1829, 0], ["P", "4a", 0.0963, 0.6801, 0.2528], ["O", "4a", 0.0504, 0.2555, 0.7911], ["O", "4a", 0.1129, 0.3775, 0.216], ["O", "4a", 0.1413, 0.8284, 0.0716], ["O", "4a", 0.1758, 0.761, 0.4315]]}}, "notes_on_the_results": {"notes": ["Through its 4 O, Ni shares corners with 4 P. Through its 4 O, P shares corners with 4 Ni.", "Another structure of this formula, one from the Materials Project in space group P2_1/m, lies 73 meV per atom below the crystal. That structure has a formation energy of −1.801 eV per atom and 10.6 Å³ per atom, and is listed with 12 atoms in its primitive cell. On its own mesh of k-points, that structure's gap is 0.2 eV in r²SCAN+U (a full calculation may find another magnetic order, and a gap that differs by about 1 eV).", "Occupations of the d shells' natural orbitals, out of 1 for each spin, with U = 2.4 eV on Ni: Ni, majority 1.00 × 2, 0.99 × 3 and minority 1.00 × 2, 0.35, 0.31, 0.27.", "The electrons with a U may settle in several states, and this is the lowest that a search found in this cell."]}, "run_times": {"relaxation_and_ground_state": ["The learned potential PET-OMat, first guess at the structure, which DFT may not use (24 atoms): 10 s on 4 vCPUs (AMD EPYC).", "r²SCAN+U single point, 12 runs (24 atoms): from 17 s (16 k-points, spin-polarised, light settings) to 61 s (36 k-points, spin-polarised) on 4 vCPUs, summing to 6.8 min.", "r²SCAN+U single point, 13 runs (spin-polarised): from 14 s (48 atoms, 12 k-points, light settings) to 2.2 min (48 atoms, 60 k-points) on 16 vCPUs, summing to 6.7 min.", "r²SCAN+U search for the lowest filling of the orbitals, 2 runs (spin-polarised, light settings): 65 s (48 atoms, 4 k-points) and 2.2 min (24 atoms, 8 k-points) on 4 vCPUs.", "r²SCAN+U relaxation (24 atoms, 36 k-points, spin-polarised, 6 steps): 15 s on 16 vCPUs (AMD EPYC).", "r²SCAN+U single point with band energies, 2 runs (48 atoms, 60 k-points, spin-polarised): 2.5 min (bands at 11 k-points) and 3.8 min (bands at 59 k-points) on 16 vCPUs (Intel Xeon).", "Together these used 4.2 vCPU-hours."]}}